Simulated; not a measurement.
{"formula": "Mn5O8", "space_group": "C2/m", "property": "band gap and magnetic moments under pressure", "method": {"name": "r²SCAN+U (U = 1.7 eV on Mn), from cells of slightly less and more volume with the shape and atoms relaxed, at 0 K", "program": "dft", "known_error": "In our tests of r²SCAN on nine mostly stiff crystals without moments, the gap's dE/d ln V was on average 1.0 eV from the measured one and its dE/dP 7 meV per GPa, though a soft crystal's error per GPa can be many times that, and those tests say nothing of a magnet's slopes."}, "notes": ["The remaining notes are on the crystal's structure and ground state.", "A crystal with this formula and space group has been made, but this one began from another, predicted structure, and needn't have the same arrangement of atoms.", "In our tests on oxides of divalent Mn or Ni, the gap in r²SCAN with a U was mostly too narrow, by up to 1.8 eV.", "r²SCAN+U can choose the wrong magnetic order, or give one to a crystal that really has none."], "caution": "Some of these results are doubtful; see the notes after them.", "structure": {"cell": {"a": 10.325, "b": 5.673, "c": 7.032, "beta": 131.13}, "sites": [["Mn", "2a", 0, 0, 0], ["Mn", "4h", 0, 0.2517, 0.5], ["Mn", "4i", 0.2667, 0, 0.0037], ["O", "4i", 0.0203, 0, 0.7024], ["O", "4i", 0.4942, 0, 0.3103], ["O", "8j", 0.2126, 0.2346, 0.1388]], "relaxed_in": "r²SCAN+U (U = 1.7 eV on Mn)", "starting_structure": "a calculated one from the Alexandria database"}, "values": {"gap_slope_with_pressure_meV_per_GPa": -56.5, "gap_slope_with_log_volume_eV": 4.3, "least_direct_gap_slope_with_log_volume_eV": 0.64, "log_moment_slope_with_log_volume": 0.24, "hydrostatic_bulk_modulus_GPa": 76.0}, "ground_state": {"method": "r²SCAN+U", "program": "dft", "energy_above_hull_meV_per_atom": 61, "band_gap_eV": 1.35, "magnetic_order": "ferrimagnetic"}, "notes_on_the_results": {"notes": ["With 2% less and more volume (steps of 0.02 in ln V), and the shape and atoms relaxed, in the same magnetic order, the pressure changes by +1.60 and −1.44 GPa, which is a bulk modulus of 76.0 GPa. Each 1% of volume changes a by 0.57%, b by 0.12% and c by 0.54%, and the angles too.", "The r²SCAN+U gap changes by −87 meV when squeezed and by +85 meV when stretched, so dE/d ln V is 4.30 eV and dE/dP is −56.5 meV per GPa.", "The least direct gap changes by −13 meV when squeezed and by +13 meV when stretched, so its dE/d ln V is 0.64 eV and its dE/dP is −8.4 meV per GPa.", "The integral of the spin density's size, which is 1.48 μB per atom, changes by −0.50% when squeezed and by +0.47% when stretched, so d ln m/d ln V is 0.24. The net moment doesn't change.", "A slope of under 1 eV in the volume is within the method's error, so even its sign is unsure.", "The remaining notes are on the crystal's structure and ground state.", "Another structure of this formula, a measured one (COD 1514100) in space group C2/m too but with its atoms arranged differently, lies 61 meV per atom below the crystal."]}, "run_times": {"this_property": ["r²SCAN+U relaxation in a fixed cell, 7 runs (13 atoms, 256 k-points, spin-polarised): from 19 s (2 steps) to 58 s (5 steps) on 16 vCPUs (Intel Xeon), summing to 4.8 min.", "r²SCAN+U single point with band energies, 3 runs (13 atoms, 256 k-points, bands at 74 k-points, spin-polarised): 16 to 24 s each on 16 vCPUs (Intel Xeon), summing to 57 s.", "Together these used 91 vCPU-minutes."]}}